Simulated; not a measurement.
{"formula": "Pb2ZrTiO6", "space_group": "Pm", "property": "elastic stiffness", "method": {"name": "r²SCAN, from the stresses under small strains with the atoms relaxed, at 0 K", "program": "dft", "known_error": "In our tests of r²SCAN on semiconductors and insulators without moments, the bulk modulus was typically 6% from the measured one (167 crystals), and the shear modulus 4%, mostly too high (57)."}, "notes": ["The values leave out spin–orbit coupling.", "The remaining notes are on the crystal's structure and ground state.", "The gap in r²SCAN is typically 20 to 30% too narrow, by our tests.", "With spin–orbit coupling a gap in r²SCAN is usually too narrow, so it needn't be nearer the real one than the gap without."], "caution": "Some of these results are doubtful; see the notes after them.", "structure": {"cell": {"a": 8.503, "b": 7.999, "c": 8.078, "beta": 90.84}, "sites": [["Pb", "2c", 0, 0.2415, 0], ["Pb", "2c", -0.0015, 0.25, 0.4959], ["Pb", "2c", 0.5007, 0.2615, 0.4996], ["Pb", "2c", 0.4985, 0.2661, -0.0042], ["Zr", "1a", 0.2813, 0, 0.2325], ["Zr", "1a", 0.2825, 0, 0.7335], ["Zr", "1a", 0.7782, 0, 0.7344], ["Zr", "1b", 0.7793, 0.5, 0.2343], ["Ti", "1a", 0.7735, 0, 0.2361], ["Ti", "1b", 0.2739, 0.5, 0.2429], ["Ti", "1b", 0.2676, 0.5, 0.74], ["Ti", "1b", 0.7783, 0.5, 0.7367], ["O", "1a", 0.0519, 0, 0.2161], ["O", "1a", 0.0479, 0, 0.7321], ["O", "1a", 0.3282, 0, 0.9813], ["O", "1a", 0.3175, 0, 0.4806], ["O", "1a", 0.5477, 0, 0.7182], ["O", "1a", 0.5648, 0, 0.2332], ["O", "1a", 0.8192, 0, 0.4724], ["O", "1a", 0.8107, 0, 0.9886], ["O", "1b", 0.0629, 0.5, 0.2282], ["O", "1b", 0.0627, 0.5, 0.7277], ["O", "1b", 0.3138, 0.5, 0.9741], ["O", "1b", 0.3119, 0.5, 0.4768], ["O", "1b", 0.549, 0.5, 0.2232], ["O", "1b", 0.5694, 0.5, 0.7229], ["O", "1b", 0.8205, 0.5, 0.4879], ["O", "1b", 0.8152, 0.5, 0.9735], ["O", "2c", 0.3165, 0.2621, 0.7241], ["O", "2c", 0.3152, 0.2611, 0.2226], ["O", "2c", 0.8173, 0.2426, 0.2282], ["O", "2c", 0.817, 0.2589, 0.7246]], "relaxed_in": "r²SCAN", "starting_structure": "a calculated one from the Open Quantum Materials Database"}, "values": {"bulk_modulus_GPa": null, "shear_modulus_GPa": null, "young_modulus_GPa": null, "poisson_ratio": null, "elastically_stable": null, "elastic_constants_GPa": null, "density_g_per_cm3": 7.85}, "ground_state": {"method": "r²SCAN", "program": "dft", "energy_above_hull_meV_per_atom": 30, "magnetic_order": "none"}, "notes_on_the_results": {"notes": ["A strain of about 1% moves atoms by up to 0.17 Å, too far for the stresses to be taken as linear in it, so there are no reliable elastic constants. The crystal is very soft along that motion, or unstable. Atoms of the site O4, counting that element's sites in the structure's order, move furthest, one of them roughly along b, under the strain ε₂ = +1%, ε₆ = −1.5% (x along a and y in the plane of a and b).", "A linear fit to the stresses all the same gives, in GPa, C₁₁ = 90.9, C₁₂ = 85.8, C₁₃ = 102, C₂₂ = 220, C₂₃ = 91.9, C₃₃ = 183, C₄₄ = 82.1, C₅₅ = 48.6, C₆₆ = 31.0, C₁₅ = −2.5, C₂₅ = 2.1, C₃₅ = 35.0, C₄₆ = 8.8 (atoms relaxed under strains of about 1%, x along a and y in the plane of a and b). Hill's mean of those gives a bulk modulus of 102 GPa and a shear modulus of 33.5 GPa. These numbers may be far off, and don't count as results.", "The remaining notes are on the crystal's structure and ground state.", "The crystal's relaxation moved far from the starting structure.", "Another structure of this formula, one from the Materials Project in space group P4mm, lies 8 meV per atom below the crystal.", "The ground state's band edges weren't searched for again with spin–orbit coupling, so its gap with that may be too wide."]}, "run_times": {"this_property": ["r²SCAN relaxation in a fixed cell for the elastic constants, 8 runs (40 atoms, 36 k-points): from 63 s (7 steps) to 2.4 min (10 steps) on 16 vCPUs (AMD EPYC), summing to 13 min."]}}